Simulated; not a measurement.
{"formula": "Ti5V5Si6", "space_group": "Amm2", "property": "Bader charges", "method": {"name": "r²SCAN, with Bader's analysis of the density", "program": "our DFT code", "known_error": "In our tests on over 100 crystals, our DFT code's and VASP's mean charges of an element differed by 0.01 e in the median, and by about 0.3 e at most, in perchlorates, where our DFT code's match a calculation with all the electrons."}, "notes": ["Sites are numbered by element in the order of the structure's list, and are given only where an element's atoms differ by 0.05 e or more.", "A Bader charge is not an oxidation state: in a salt it's usually smaller, and in an alloy it also counts how the atoms share the space.", "Our own script averages the atoms' charges, and gives any maximum of the density on a bond between two like atoms of a non-metal or metalloid to those atoms.", "Electrons between the atoms, as in an electride, count as an atom's unless the density has a maximum there.", "The remaining notes are on the crystal's structure and ground state.", "r²SCAN can give a metal moments that are too large, or that the real one lacks, and can choose the wrong order."], "caution": "The crystal's structure or ground state is in some doubt; see the notes after the results.", "values": {"mean_charges_e": {"Ti": 1.16, "V": 0.74, "Si": -1.58}, "charges_of_unlike_sites_e": {"Ti1": 1.09, "Ti2": 1.18, "Ti3": 1.17, "Si1": -1.54, "Si2": -1.6, "Si3": -1.63, "Si4": -1.55}, "mean_basin_volumes_Å3": {"Ti": 11.4, "V": 10.8, "Si": 18.9}}, "structure": {"cell": {"a": 4.896, "b": 12.458, "c": 7.369}, "sites": [["Ti", "2a", 0, 0, 0], ["Ti", "4d", 0, 0.1192, 0.3739], ["Ti", "4e", 0.5, 0.1205, 0.135], ["V", "2b", 0.5, 0, 0.5157], ["V", "8f", 0.2499, 0.1677, 0.7561], ["Si", "2a", 0, 0, 0.6526], ["Si", "2b", 0.5, 0, 0.8555], ["Si", "4d", 0, 0.2004, 0.0545], ["Si", "4e", 0.5, 0.1977, 0.4564]], "relaxed_in": "r²SCAN", "starting_structure": "a calculated one from the Alexandria database"}, "ground_state": {"method": "r²SCAN", "program": "our DFT code", "energy_above_hull_meV_per_atom": 12, "magnetic_order": "antiferromagnetic", "kind_of_order_is_decided_in_this_method": false}, "notes_on_the_results": {"notes": ["The remaining notes are on the crystal's structure and ground state.", "The magnetic order is undecided, since the lowest states are too close to rank with confidence."]}, "run_times": {"this_property": ["Our DFT code, r²SCAN single point with Bader charges (32 atoms, 210 k-points, spin-polarised): 3.0 min on 16 vCPUs (AMD EPYC)."]}}